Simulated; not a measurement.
{"formula": "La2ZnPdO6", "space_group": "P2_1/c", "property": "point defect", "of": {"defect": "Zn vacancy"}, "method": {"name": "DD-RSH-CAM supercell at one k-point, with the atoms held where r²SCAN left them after a search in PBEsol, and corrected for its size", "program": "VASP 6.6.1, with our DFT code for the band gap and the permittivities, and pydefect 0.10.1 for the correction"}, "notes": ["Charges from +2 to −2 were calculated, in a supercell of 80 atoms whose images lie 11.2 Å apart. There, at one mean-value k-point, away from Γ, VASP relaxed 33 defect structures with PBEsol, and then, with r²SCAN, the best at each charge that the defect held. A relaxation stops, often at its first step in the second functional, once it is predicted to gain under 4 meV more in the first or 8 meV in the second, and that gain is counted. One that runs out of steps may have up to 50 meV left. The size correction (after Kumagai and Oba) uses a static permittivity of 22 to 23 by axis.", "VASP then ran DD-RSH-CAM on four of the defect's structures and on the perfect cell, with the atoms held. Those are the states that were stable in r²SCAN or might become so, and the hybrid hasn't tested any other charge. The valence-band top is the perfect cell's highest level, moved by r²SCAN's step from its k-point to the true top, and the gap of 3.7 eV is DD-RSH-CAM's by our DFT code. DD-RSH-CAM's share of exact exchange falls from 100% at short range to 15% at long range, which is the inverse of the crystal's electronic permittivity, and is half way between at 0.3 Å. Where a band edge is made of d levels whose shell isn't full, DD-RSH-CAM's gap can be far too wide: by 1 to 3 eV in the monoxides from MnO to NiO (Liu et al., 2020, J. Phys.: Condens. Matter 32, 015502). In our tests it is 0.7 eV too wide in TiO₂, whose shell is empty, and in LiCoO₂, whose cobalt has no moment, it is 6.5 eV where HSE06 gives 4.2.", "At a charge of 0 or above, the vacancy's holes can bond the anions around it in many ways. So further starting structures brought those anions together, or moved one towards the empty site. The most promising new structures, if any, were also relaxed in r²SCAN, and count where it finds them clearly lower. A still lower one isn't ruled out.", "Only the nearest neighbours are listed, so longer bonds may be left out.", "The remaining notes are on the crystal's structure and ground state.", "The gap of an oxide of Zn, Cd, In or tetravalent Sn in r²SCAN is often half the real one."], "caution": "Some of these results are doubtful; see the notes after them.", "values": {"host_band_gap_eV": 3.66, "stable_charges": null, "transition_levels": [{"charges": "+1/-2", "above_valence_band_eV": null, "below_conduction_band_eV": null}]}, "structure": {"cell": {"a": 5.583, "b": 5.652, "c": 9.673, "beta": 125.22}, "sites": [["La", "4e", 0.2594, 0.0451, 0.7496], ["Zn", "2a", 0, 0, 0], ["Pd", "2d", 0.5, 0, 0.5], ["O", "4e", 0.169, 0.0186, 0.253], ["O", "4e", 0.2573, 0.7064, 0.0448], ["O", "4e", 0.3409, 0.213, 0.0456]], "relaxed_in": "r²SCAN", "starting_structure": "a calculated one from the Alexandria database"}, "ground_state": {"method": "r²SCAN", "program": "our DFT code", "energy_above_hull_meV_per_atom": 0, "magnetic_order": "none"}, "notes_on_the_results": {"notes": ["As the Fermi level rises through the gap, the defect's charge seems to go from +1 to −2. (+1/−2) isn't settled: at a charge of 0, a further hole may well be held like the one before it, but this method can't show by how much. The charge of +1 may not be stable at all, since the state at a charge of 0 may lie lower.", "Counting from the valence-band top, the study from r²SCAN's energies, in HSE06's gap of 2.9 eV, has (+1/−1) unsettled at 0.25 eV; (−1/−2) at 0.47 eV. That puts (−1/−2) 2.47 eV below HSE06's conduction-band bottom. That study's energy at a charge of −1 isn't plain r²SCAN's, whose self-interaction tends to spread a carrier. The trapped hole's energy is taken from its orbital, as calculated in the same structure without that carrier. Not all of that study's levels are settled.", "At a charge of −2, its 6 nearest O (at first 2.07 Å away) move about 0.05 Å outwards. At a charge of +1, with one unpaired electron and 86% of the atoms' spin on one Pd and one O, one O atom nearby moves 1.7 Å, and then has 2 O at 1.48 Å.", "At a charge of +1, DD-RSH-CAM leaves a force of 2.3 eV/Å, net of any in the perfect cell, on an atom, so that state might gain up to some tenths of an eV by relaxing. With self-interaction taken out, the study in r²SCAN traps a hole 0.47 eV from the valence-band top, at a charge of −1. Methods can differ by half an eV or more on such a carrier, even on one structure.", "These further numbers aren't settled. By DD-RSH-CAM's own states, at +1, −1 and −2, (+1/−2) lies 0.89 eV above the valence-band top."], "on_the_method": {"known_error": "This sort of defect wasn't checked systematically, but donors' levels deeper than 0.1 eV were 0.4 eV from measured ones on average, and anion vacancies' 0.2 eV."}}, "run_times": {"this_property": ["Our DFT code, r²SCAN DFPT permittivity and Born charges with their ground state (20 atoms, 75 k-points, further k-points of its own for the field's response): 30 s on 16 vCPUs (AMD EPYC).", "Our DFT code, RPA@r²SCAN dielectric matrix at one q-point with its ground state (20 atoms, 2 k-points, 1,040 empty bands, 150 eV screening cutoff): 19 s on 16 vCPUs (Intel Xeon).", "Our DFT code, DD-RSH-CAM single point (20 atoms, 32 k-points): 2.0 min on 16 vCPUs (Intel Xeon).", "Our DFT code, r²SCAN single point (20 atoms, 36 k-points): 16 s on 4 vCPUs (Intel Xeon).", "Our DFT code, HSE06 single point (20 atoms, 32 k-points): 1.9 min on 16 vCPUs (Intel Xeon).", "Our DFT code, r²SCAN single point with band energies (20 atoms, 72 k-points, bands at 4 k-points): 24 s on 4 vCPUs (Intel Xeon).", "Our DFT code, r²SCAN DFPT Γ-point phonons, permittivity and Born charges with their ground state (20 atoms, 75 k-points, further k-points of its own for the field's response): 82 s on 16 vCPUs (Intel Xeon).", "pydefect, finite-size charge corrections, 35 runs: 1 to 3 s each on 4 vCPUs, summing to 76 s.", "Its runs, timed or not, include those on the perfect crystal, and the semilocal search for the defect's structures."]}}